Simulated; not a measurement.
{"fragment": "CH3CHCHC", "formula": "C4H5", "face": "Ni(111)", "about": "Part of a network of reactions for the thermal atomic layer deposition of Ni on itself. The slab was cut from the crystal at rev-vdW-DF2's lattice (a = 3.497 Å), and is 6.1 Å thick, with its lowest 50% of atoms held. It's a magnet in rev-vdW-DF2, with up to 0.7 μB on an atom, and the learned potentials that proposed its structures take no spin. In rev-vdW-DF2's tests of this slab with Cl, CO and an adatom, a finer k-mesh than the energies' moved an energy of adsorption by up to 0.01 eV (0.8%), a wider cell (where the site was the same) by 0.007 eV (0.4%), and more held layers by 0.01 eV (0.6%), where the percentages are of those energies' mean size. r²SCAN+rVV10 makes the clean slab a stronger magnet than rev-vdW-DF2 does (0.81 μB an atom against 0.65), and can stand apart on it: counted from CH₄ and H₂, it puts a C atom 0.48 eV higher, against at most 0.13 on the pure metals without spin.", "method": "Plane-wave PAW DFT. rev-vdW-DF2 made the structures and vibrations, from starts that learned potentials proposed, and r²SCAN+rVV10, optB88-vdW and RPBE are single points on those structures. optB88-vdW is close kin to rev-vdW-DF2, so their agreement shows little, and RPBE has no dispersion, so it binds large fragments too weakly. A star marks what is adsorbed. Each fragment is alone in its cell on a clean face, where a film that grows is crowded and rough. Energies are electronic, with no zero-point energy unless they say so. The slab is Ni64, with its lowest 32 atoms held, in a cell of 0.85 nm² by 25 Å, with a dipole correction. Its k-mesh is 2×2 shifted for structures and 3×3 shifted for energies, which are extrapolated from a Gaussian smearing of 0.2 eV. Each energy had a search for lower electronic states. rev-vdW-DF2's also tested for a magnet, and the other methods have spin only where it found one. Free molecules and solids were relaxed in rev-vdW-DF2 too, in cells and meshes of their own, and each method has one cutoff for them and the slab. Atoms count as bonded within 1.22 times the sum of their covalent radii plus 0.1 Å, and hollows of different stacking aren't told apart. Wavenumbers are with the slab held still, so by the reduced mass the stretch of a bond to one of its atoms is too low, by up to about half where that atom is much the lighter.", "search": "The learned potential PET-MAD relaxed 112 starts, which were made by docking it at random sites. It then tried 64 changes to the lowest. Another learned potential relaxed 144 more starts. DFT relaxed 5 of the proposed structures.", "known_errors": ["Against 9 binding energies of H, O and small molecules on Ru, Rh and Ir, derived from measurements, the mean absolute error was 0.33 eV (29% of the mean size) in rev-vdW-DF2, 0.49 (43%) in r²SCAN+rVV10, 0.33 (29%) in optB88-vdW and 0.29 (25%) in RPBE. In rev-vdW-DF2, all of them were too strong. RPBE's error is mostly that of NH₃ and two alkanes, which it binds too weakly or not at all. In rev-vdW-DF2, 7 differences between them of over 0.2 eV (0.61 on average) were 25% off, and 100% had the right sign. So rev-vdW-DF2 missed our pass mark (0.2 eV and 25%, with differences under 50% off and 85% right in sign). Trends between faces are barely tested. No measured case had a halogen, a precursor or a large ligand, or was on Mo or a compound.", "A random 75 early fragments were searched again, about three times as hard and from another seed. In rev-vdW-DF2 that found a state over 0.1 eV lower (3% of a mean formation energy) in 6 of them, by at most 0.8 eV. The larger ones among them had had about 50 to 65 starts on PET-MAD, where later ones have 112."], "first_starts_that_became_something_else_on_PET-MAD": {"cyclo[CCH(CH3)CH]*": 1}, "formation_energy_eV": {"reaction": "4 CH4(g) → CH3CHCHC* + 5.5 H2(g)", "rev-vdW-DF2": 3.57, "r²SCAN+rVV10": 4.15, "optB88-vdW": 3.59, "RPBE": 5.05, "range": "1.48 eV, 36% of their mean size (0.58 eV without RPBE)", "signs": "agree"}, "in_rev-vdW-DF2": {"bonded": "C to 3 Ni; C to 1 Ni (×2)", "bonds_to_the_slab_Å": {"C1–Ni(s)": [1.84, 1.84, 1.9], "C2–Ni(s)": [2.12], "C4–Ni(s)": [2.04]}, "own_bonds_Å": {"C1–C2": 1.41, "C2–H3": 1.1, "C2–C4": 1.46, "C4–H5": 1.1, "C4–C6": 1.51, "C6–H7": 1.1, "C6–H8": 1.1, "C6–H9": 1.11}, "bader_charge_e": -0.46, "bader_charges_e": {"C1": -0.44, "C2": -0.07, "H3": 0.06, "C4": -0.1, "H5": 0.05, "C6": 0.02, "H7": 0.01, "H8": 0.01, "H9": 0.01}, "work_function_eV": {"clean": 5.33, "with_it": 4.67}, "d_band_centre_of_the_bonded_atoms_when_clean_eV": -1.46, "moment_of_the_cell_μB": {"clean": 41.45, "with_it": 39.31}, "largest_move_of_a_slab_atom_Å": 0.21, "wavenumbers_cm-1": "77 145 201 217 248 318 360 444 507 591 690 803 895 986 1061 1108 1163 1253 1346 1349 1419 1428 2900 2929 2966 2988 3011", "poses_and_their_eV_above_it_on_the_structures_mesh": [["C to 3 Ni; C to 1 Ni (×2)", 0.0], ["C to 3 Ni", 0.0], ["C to 3 Ni; C to 1 Ni (×2)", 0.05], ["C to 3 Ni; C to 1 Ni (×2)", 0.09]], "structure_Å": "C1 0.00 0.00 1.20; C2 0.45 -1.05 2.04; H3 -0.26 -1.60 2.67; C4 1.87 -1.34 2.17; H5 2.49 -0.43 2.29; C6 2.28 -2.49 3.05; H7 3.35 -2.72 2.95; H8 1.71 -3.41 2.81; H9 2.09 -2.24 4.11; Ni(s) 1.15 0.79 0.00; Ni(s) -0.07 -1.50 0.04; Ni(s) -1.32 0.71 0.14; Ni(s) 2.38 -1.46 0.20"}, "run_times": ["a search for a fragment's poses with the learned potential PET-MAD (73 atoms): 550 s on 16 vCPUs (Intel Xeon).", "relaxations with a learned potential, and not DFT (73 atoms): 16 s on one shared H100.", "rev-vdW-DF2 relaxation of a slab, 6 runs (64 to 73 atoms): 78 to 1,279 s each on 16 vCPUs (AMD EPYC, Intel Xeon).", "rev-vdW-DF2 single point on a slab, with a search for lower electronic states, 4 runs (64 to 73 atoms): 123 to 237 s each on 16 vCPUs (AMD EPYC).", "r²SCAN+rVV10 single point on a slab, with a search for lower electronic states, 2 runs (64 to 73 atoms): 399 to 859 s each on 16 vCPUs (AMD EPYC).", "optB88-vdW single point on a slab, with a search for lower electronic states, 2 runs (64 to 73 atoms): 207 to 463 s each on 16 vCPUs (AMD EPYC, Intel Xeon).", "RPBE single point on a slab, with a search for lower electronic states, 2 runs (64 to 73 atoms): 132 to 187 s each on 16 vCPUs (AMD EPYC, Intel Xeon).", "rev-vdW-DF2 force constants of an adsorbate by finite differences in the DFT code, 2 runs (73 atoms): 687 to 776 s each on 16 vCPUs (AMD EPYC, Intel Xeon)."]}